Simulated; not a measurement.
{"formula": "TiSnO4", "space_group": "Cm", "property": "band gap under pressure", "method": {"name": "r²SCAN, from cells of slightly less and more volume with the shape and atoms relaxed, at 0 K", "program": "dft", "known_error": "In our tests of r²SCAN on nine mostly stiff crystals without moments, the gap's dE/d ln V was on average 1.0 eV from the measured one and its dE/dP 7 meV per GPa, though a soft crystal's error per GPa can be many times that."}, "notes": ["The slopes leave out spin–orbit coupling, which can change them.", "The remaining notes are on the crystal's structure and ground state.", "The gap in r²SCAN is typically 20 to 30% too narrow, by our tests."], "caution": "Some of these results are doubtful; see the notes after them.", "structure": {"cell": {"a": 9.078, "b": 6.603, "c": 7.346, "beta": 112.33}, "sites": [["Ti", "2a", 0, 0, 0], ["Ti", "2a", 0.02, 0, 0.5073], ["Ti", "2a", 0.3414, 0, 0.8175], ["Sn", "2a", 0.343, 0, 0.317], ["Sn", "2a", 0.6761, 0, 0.1499], ["Sn", "2a", 0.6811, 0, 0.6532], ["O", "2a", 0.1153, 0, 0.7772], ["O", "2a", 0.2446, 0, 0.5303], ["O", "2a", 0.4383, 0, 0.1052], ["O", "2a", 0.5667, 0, 0.8463], ["O", "2a", 0.7909, 0, 0.4534], ["O", "2a", 0.9136, 0, 0.1893], ["O", "4b", 0.0144, 0.297, 0.4802], ["O", "4b", 0.1692, 0.1922, 0.1442], ["O", "4b", 0.351, 0.3019, 0.829]], "relaxed_in": "r²SCAN", "starting_structure": "a calculated one from the Materials Project"}, "values": {"gap_slope_with_pressure_meV_per_GPa": 3.8, "gap_slope_with_log_volume_eV": -0.74, "least_direct_gap_slope_with_log_volume_eV": -0.74, "hydrostatic_bulk_modulus_GPa": 192}, "ground_state": {"method": "r²SCAN", "program": "dft", "energy_above_hull_meV_per_atom": 34, "band_gap_eV": 2.43, "band_gap_with_spin_orbit_eV": 2.43, "magnetic_order": "none"}, "notes_on_the_results": {"notes": ["With 2% less and more volume (steps of 0.02 in ln V), and the shape and atoms relaxed, the pressure changes by +4.09 and −3.58 GPa, which is a bulk modulus of 192 GPa. Each 1% of volume changes a by 0.35%, b by 0.32% and c by 0.45%, and the angles too.", "The r²SCAN gap changes by +16 meV when squeezed and by −13 meV when stretched, so dE/d ln V is −0.74 eV and dE/dP is 3.8 meV per GPa.", "The gap stays direct, so the least direct gap has nearly the same slope.", "A slope of under 1 eV in the volume is within the method's error, so even its sign is unsure.", "The remaining notes are on the crystal's structure and ground state.", "Another structure of this formula, one from the Materials Project in space group Cmmm, lies 9 meV per atom below the crystal."]}, "run_times": {"this_property": ["r²SCAN relaxation in a fixed cell, 7 runs (18 atoms, 192 k-points): from 22 s (4 steps) to 40 s (6 steps) on 16 vCPUs (AMD EPYC), summing to 3.6 min.", "r²SCAN single point with band energies (18 atoms, 48 k-points, bands at 42 k-points): 21 s on 4 vCPUs (AMD EPYC).", "r²SCAN single point with band energies, 2 runs (18 atoms, 48 k-points, bands at 59 k-points): 6 to 9 s each on 16 vCPUs (AMD EPYC).", "Together these used 64 vCPU-minutes."]}}